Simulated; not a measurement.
{"material": "amorphous SiO₂/largely crystalline HfO₂ with an oxide layer of 75% Y and 25% W", "family": "dipole layers between amorphous silica and largely crystalline hafnia", "design": {"dopant": "Y", "codopant": "W", "share": 25}, "added_cations_1e14_per_cm2": {"W": 1.81, "Y": 5.44}, "method": "Learned potentials made this structure. NEP89 quenched the two films, and PET-MAD relaxed them, and then, with every mass set to 25 u, melted the middle of the stack at 5000 K, held it at 3200 K for 4.5 ps, cooled it to 1400 K in 9 ps and then to 100 K, and relaxed it. r²SCAN at 500 eV (PAW, Γ point, dipole correction) then relaxed it for up to 12 steps, towards 0.12 eV/Å. Atoms tagged 0 stayed where the potentials put them, and those tagged 2 moved as one body. The undoped stacks' and crystalline oxides' values were calculated beforehand in the DFT code, with the same PAW files. A threshold shift is the vacuum step of a blank, which is the same stack with a layer of HfO₂, less this stack's.", "check_against_measurements": "This method missed its check: for six elements, differences between mean shifts were 0.32 V off, where 0.25 was allowed and predicting no change gives 0.44. That supports a large change's direction, and not its size. The other quantities are unchecked. No measured shift was compared for W. Measured with Y alone, in other stacks: −0.14 V for 0.1 nm of its oxide, and −0.22 V for 0.7 nm (Zheng et al., IEEE Transactions on Electron Devices, 2022).", "limits": "There is no silicon channel, gate metal or fixed charge, and the layer was put at the interface by hand. The potentials have no explicit long-range electrostatics. PET-MAD's energies favour large dipoles more than r²SCAN's do, so it probably exaggerates differences between layers. The slab's free faces can set its gap. The melt's height is fixed by an assumed volume for each oxide, which the added thickness mostly repeats.", "note": "This is one small glass. Its step scatters from glass to glass by 0.6 to 1.2 V, depending on the layer, so only the mean of many is a prediction. A state's shares are as the DFT code divides it among the atoms, and another division would give other shares.", "zero_of_the_shifts": "The blank only adds HfO₂ to HfO₂, which should shift nothing, yet its vacuum step lies 0.26 ± 0.05 V from that of the stack with no layer, for an unknown cause. So the zero of these shifts is unsure by about that much, and those from the blank were mostly more negative than the measured ones.", "threshold_shift_of_all_cells_V": {"mean": -0.401, "standard_error": 0.072, "cells": 128, "mean_from_the_stack_with_no_layer": -0.137}, "r2SCAN": {"vacuum_step_hafnia_less_silica_eV": -2.108, "slab_gap_eV": 2.37, "highest_filled_state_shares": {"O": 0.95, "Si": 0.04, "Hf": 0.0, "W": 0.0, "Y": 0.01}, "lowest_empty_state_shares": {"O": 0.38, "Si": 0.01, "Hf": 0.03, "W": 0.57, "Y": 0.01}, "threshold_shift_V": 0.832, "largest_force_left_eV_per_angstrom": 0.63, "dopants": {"W": {"effective_coordination_number": 5.07, "oxygen_bond_angstrom": 1.886, "share_of_its_oxygens_on_Si": 0.18, "share_of_its_oxygens_on_Hf": 0.55}, "Y": {"effective_coordination_number": 5.52, "oxygen_bond_angstrom": 2.282, "share_of_its_oxygens_on_Si": 0.62, "share_of_its_oxygens_on_Hf": 0.42}}, "Si_O_Si_bridges": 40, "oxygens_on_one_Si": 16, "O_O_bonds": 0}, "structure_from_the_learned_potentials": {"cell_angstrom": [10.5, 10.5, 30.0], "elements": "O O O O O O Si O Si Si Si O O O O O Si Si Si O O O O O O Si Si Si O O O Si O O O O Si O O O O Si O O O O Si Si O O Si Si O O Si O O O O O Si Si Si Si O O O Si O O O Si O O Hf O O Hf Hf Hf O O O Hf O O O O Hf O O O Hf O O Hf O O O O Hf O Hf O O Hf O O O O O O Hf Hf Hf O Hf Hf O O O Hf Hf O Hf O O O Hf O Hf O O O O O O O O Hf Hf O O Hf W O O Y O Y O O O O O O W O Y Y O Y O Y O O O", "tags": "01000110010010111010110110011101111010000110111101110000110000011010101022221112112112212212212122211122122221112211111112221112121121212122221111111111111111111111111", "positions_angstrom": [[2.609, 7.785, 8.503], [7.694, 4.881, 11.811], [5.663, 5.964, 8.72], [4.306, 8.141, 6.554], [8.296, 1.01, 6.391], [6.528, 7.25, 12.295], [1.846, 9.91, 13.391], [8.242, 5.737, 7.715], [5.286, 4.387, 8.654], [0.005, 5.918, 15.352], [10.488, 8.053, 6.668], [6.395, 3.799, 7.644], [0.958, 2.037, 9.986], [2.153, 3.563, 5.934], [1.051, 4.748, 10.433], [1.366, 9.98, 9.407], [4.553, 10.337, 14.569], [8.825, 5.439, 6.228], [1.293, 8.351, 9.259], [3.838, 4.085, 7.992], [4.75, 0.739, 10.607], [0.539, 0.301, 13.87], [0.274, 1.742, 6.224], [8.927, 3.125, 13.114], [3.203, 5.121, 11.954], [6.728, 1.001, 6.721], [0.624, 3.317, 6.469], [5.632, 7.602, 13.628], [7.784, 6.866, 10.002], [9.679, 0.277, 10.92], [6.477, 1.127, 8.349], [5.805, 0.182, 9.528], [2.568, 0.088, 12.086], [7.074, 10.16, 10.456], [7.569, 2.051, 11.274], [6.797, 8.0, 7.739], [0.416, 3.553, 9.65], [1.538, 8.068, 6.151], [9.853, 0.628, 8.419], [2.889, 5.972, 6.479], [6.051, 10.086, 6.298], [4.278, 3.965, 11.603], [9.351, 3.532, 10.232], [4.785, 4.361, 5.575], [4.203, 6.968, 13.672], [9.999, 7.504, 15.722], [3.875, 1.055, 11.933], [0.263, 0.604, 9.732], [9.567, 6.902, 5.93], [1.109, 5.892, 14.222], [8.117, 0.503, 11.404], [7.828, 6.548, 11.576], [9.976, 4.324, 5.899], [4.895, 9.647, 8.619], [7.15, 6.618, 8.532], [6.222, 2.207, 5.738], [5.255, 4.046, 12.919], [1.143, 7.799, 10.699], [7.487, 4.775, 5.465], [0.604, 3.731, 8.023], [3.409, 4.463, 6.458], [5.507, 8.925, 7.301], [6.265, 3.812, 6.024], [8.458, 3.396, 11.562], [5.143, 3.929, 10.209], [0.049, 7.833, 8.32], [7.421, 3.067, 15.968], [2.859, 7.511, 6.919], [9.169, 7.039, 12.336], [9.984, 9.557, 6.32], [8.28, 0.073, 12.983], [9.77, 0.587, 6.812], [8.981, 3.452, 22.52], [1.988, 8.703, 22.527], [7.232, 10.117, 23.006], [3.732, 1.057, 24.535], [0.525, 4.728, 20.968], [7.382, 5.814, 19.22], [2.014, 3.166, 20.372], [5.483, 2.204, 24.108], [5.707, 4.522, 18.913], [4.601, 7.682, 16.408], [3.737, 8.748, 24.486], [8.99, 4.049, 16.827], [8.801, 1.754, 18.89], [1.985, 5.982, 22.718], [7.234, 6.308, 24.53], [1.985, 4.604, 18.904], [7.233, 4.867, 23.004], [1.984, 3.454, 22.523], [0.367, 7.352, 20.309], [5.486, 3.45, 22.522], [3.733, 10.116, 23.009], [7.308, 4.608, 20.894], [8.983, 8.701, 22.524], [5.624, 3.593, 17.104], [0.235, 6.308, 24.532], [5.482, 0.73, 22.72], [7.234, 1.058, 24.53], [5.165, 4.676, 15.547], [1.698, 3.448, 17.057], [1.68, 1.662, 18.416], [8.982, 2.205, 24.106], [3.735, 3.499, 24.48], [5.941, 7.182, 18.584], [1.986, 7.452, 24.11], [1.984, 0.731, 22.719], [0.233, 1.059, 24.533], [3.735, 6.306, 24.531], [3.602, 4.607, 20.939], [7.162, 5.514, 17.086], [8.936, 7.333, 18.346], [0.234, 10.118, 23.008], [3.734, 4.867, 23.004], [9.174, 8.415, 20.396], [0.414, 9.416, 17.774], [10.488, 0.669, 19.1], [5.345, 3.233, 20.424], [7.092, 2.075, 20.716], [0.375, 5.164, 16.766], [5.265, 9.91, 19.264], [5.484, 7.454, 24.106], [1.984, 2.204, 24.108], [0.233, 8.749, 24.484], [7.091, 0.551, 19.354], [3.749, 2.975, 17.352], [10.272, 2.576, 16.476], [8.983, 0.728, 22.718], [1.964, 6.219, 20.367], [5.482, 8.702, 22.521], [5.472, 8.237, 20.331], [7.285, 9.816, 20.916], [5.484, 5.979, 22.716], [7.294, 8.626, 16.736], [7.231, 8.75, 24.48], [0.207, 2.181, 20.516], [7.234, 3.501, 24.482], [3.64, 7.442, 20.356], [0.231, 3.5, 24.479], [0.233, 4.868, 23.005], [8.984, 7.454, 24.109], [8.984, 5.98, 22.718], [10.441, 10.041, 20.734], [8.878, 3.164, 20.45], [9.396, 8.726, 17.106], [3.424, 2.584, 11.744], [9.149, 9.974, 15.785], [3.936, 0.873, 18.005], [9.07, 5.156, 15.085], [1.226, 6.218, 11.935], [4.776, 0.414, 16.054], [8.686, 9.79, 18.709], [8.88, 4.418, 18.833], [5.866, 1.915, 18.442], [2.22, 3.561, 15.274], [5.616, 9.154, 14.097], [6.223, 7.208, 16.644], [1.135, 8.477, 13.193], [9.584, 8.814, 13.607], [6.97, 4.508, 14.142], [3.747, 2.04, 20.247], [9.455, 1.511, 14.52], [2.995, 9.828, 14.538], [3.438, 5.017, 14.199], [6.642, 6.816, 14.769], [7.396, 7.294, 20.605], [4.712, 0.918, 13.336]]}, "structure_after_r2SCAN": {"cell_angstrom": [10.5, 10.5, 30.0], "elements": "O O O O O O Si O Si Si Si O O O O O Si Si Si O O O O O O Si Si Si O O O Si O O O O Si O O O O Si O O O O Si Si O O Si Si O O Si O O O O O Si Si Si Si O O O Si O O O Si O O Hf O O Hf Hf Hf O O O Hf O O O O Hf O O O Hf O O Hf O O O O Hf O Hf O O Hf O O O O O O Hf Hf Hf O Hf Hf O O O Hf Hf O Hf O O O Hf O Hf O O O O O O O O Hf Hf O O Hf W O O Y O Y O O O O O O W O Y Y O Y O Y O O O", "tags": "01000110010010111010110110011101111010000110111101110000110000011010101022221112112112212212212122211122122221112211111112221112121121212122221111111111111111111111111", "positions_angstrom": [[2.609, 7.785, 8.503], [7.752, 4.762, 11.702], [5.663, 5.964, 8.72], [4.306, 8.141, 6.554], [8.296, 1.01, 6.391], [6.422, 7.152, 12.006], [2.173, 9.85, 13.518], [8.242, 5.737, 7.715], [5.286, 4.387, 8.654], [0.405, 5.48, 15.006], [10.488, 8.053, 6.668], [6.395, 3.799, 7.644], [1.01, 2.016, 9.989], [2.153, 3.563, 5.934], [1.369, 4.73, 10.422], [1.445, 9.964, 9.353], [4.966, 10.302, 14.432], [8.825, 5.439, 6.228], [1.273, 8.339, 9.27], [3.838, 4.085, 7.992], [4.871, 0.753, 10.547], [0.774, 0.174, 13.772], [0.274, 1.742, 6.224], [8.964, 2.868, 12.907], [3.682, 5.061, 11.859], [6.728, 1.001, 6.721], [0.624, 3.317, 6.469], [5.65, 7.458, 13.407], [7.88, 6.828, 9.946], [9.805, 0.077, 10.867], [6.477, 1.127, 8.349], [5.869, 0.138, 9.478], [2.873, -0.05, 12.159], [7.149, 10.041, 10.333], [7.749, 1.953, 10.937], [6.797, 8.0, 7.739], [0.594, 3.59, 9.652], [1.538, 8.068, 6.151], [9.853, 0.628, 8.419], [2.889, 5.972, 6.479], [6.051, 10.086, 6.298], [4.59, 3.784, 11.593], [9.535, 3.652, 10.182], [4.785, 4.361, 5.575], [4.123, 7.038, 13.43], [10.334, 6.984, 15.401], [4.082, 0.99, 11.913], [0.343, 0.585, 9.673], [9.567, 6.902, 5.93], [1.559, 5.569, 13.921], [8.202, 0.406, 11.231], [7.806, 6.446, 11.496], [9.976, 4.324, 5.899], [4.895, 9.647, 8.619], [7.15, 6.618, 8.532], [6.222, 2.207, 5.738], [5.537, 3.808, 12.941], [0.993, 7.847, 10.75], [7.487, 4.775, 5.465], [0.604, 3.731, 8.023], [3.409, 4.463, 6.458], [5.507, 8.925, 7.301], [6.265, 3.812, 6.024], [8.562, 3.307, 11.39], [5.343, 3.773, 10.153], [0.049, 7.833, 8.32], [7.832, 2.542, 15.589], [2.859, 7.511, 6.919], [9.055, 6.943, 12.354], [9.984, 9.557, 6.32], [8.341, -0.034, 12.796], [9.77, 0.587, 6.812], [9.325, 2.623, 22.111], [2.332, 7.874, 22.118], [7.575, 9.287, 22.596], [4.075, 0.228, 24.125], [0.9, 3.941, 20.577], [7.743, 5.074, 18.789], [2.311, 2.38, 19.953], [5.827, 1.374, 23.699], [6.248, 3.608, 18.343], [4.718, 7.115, 16.217], [4.081, 7.919, 24.076], [9.395, 3.66, 16.515], [9.057, 1.037, 18.5], [2.328, 5.152, 22.308], [7.578, 5.478, 24.12], [2.285, 3.896, 18.517], [7.577, 4.037, 22.594], [2.328, 2.624, 22.113], [0.694, 6.582, 19.982], [5.83, 2.621, 22.112], [4.077, 9.286, 22.599], [7.586, 3.828, 20.474], [9.327, 7.872, 22.114], [5.866, 2.553, 16.62], [0.579, 5.478, 24.122], [5.826, -0.1, 22.31], [7.578, 0.229, 24.12], [5.57, 4.444, 15.726], [2.019, 2.883, 16.696], [1.972, 0.974, 18.116], [9.326, 1.375, 23.696], [4.078, 2.669, 24.07], [6.095, 6.253, 18.252], [2.329, 6.623, 23.7], [2.328, -0.099, 22.31], [0.577, 0.229, 24.123], [4.079, 5.476, 24.121], [3.981, 3.79, 20.505], [7.819, 5.029, 16.681], [9.337, 6.711, 18.018], [0.577, 9.288, 22.598], [4.078, 4.037, 22.594], [9.495, 7.654, 19.932], [0.61, 8.888, 17.271], [10.755, -0.053, 18.693], [5.693, 2.49, 19.974], [7.407, 1.288, 20.385], [0.776, 4.693, 16.41], [5.536, 9.128, 18.894], [5.828, 6.624, 23.696], [2.327, 1.374, 23.698], [0.576, 7.92, 24.074], [7.365, -0.212, 19.021], [3.98, 2.247, 17.095], [10.628, 2.099, 16.144], [9.327, -0.102, 22.308], [2.274, 5.473, 20.002], [5.826, 7.872, 22.111], [5.79, 7.443, 19.951], [7.593, 9.011, 20.524], [5.828, 5.149, 22.306], [7.518, 7.724, 16.444], [7.575, 7.92, 24.07], [0.49, 1.428, 20.149], [7.577, 2.671, 24.072], [3.969, 6.667, 20.046], [0.574, 2.671, 24.069], [0.577, 4.039, 22.595], [9.328, 6.624, 23.699], [9.328, 5.151, 22.308], [10.764, 9.267, 20.287], [9.176, 2.401, 20.046], [9.567, 8.129, 16.645], [3.592, 2.511, 11.794], [9.229, 9.394, 15.372], [4.129, 0.161, 17.802], [9.537, 4.669, 14.675], [1.909, 6.271, 11.821], [5.503, 0.515, 15.795], [8.913, 9.105, 18.317], [9.332, 3.759, 18.526], [6.09, 1.161, 18.195], [2.776, 3.355, 15.041], [5.806, 8.97, 14.005], [6.277, 6.396, 16.342], [1.611, 8.365, 13.266], [10.002, 8.793, 12.84], [7.402, 4.254, 14.008], [4.058, 1.237, 19.864], [9.439, 1.18, 14.364], [3.345, 9.997, 14.694], [3.856, 4.952, 14.167], [6.554, 6.401, 14.376], [7.705, 6.523, 20.184], [5.092, 0.833, 13.186]]}, "run_times": ["melt and quench of 2 cells with the learned potential PET-MAD, 64 runs (167 atoms): 2,083 to 6,681 s each on 4 vCPUs (AMD EPYC, Intel Xeon).", "r²SCAN relaxation, 128 runs (167 atoms): 107 to 625 s each on 16 vCPUs (AMD EPYC, Intel Xeon).", "HSE06 single point, 4 runs (167 atoms): 434 to 575 s each on 16 vCPUs (AMD EPYC)."]}